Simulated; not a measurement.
{"formula": "RbLaSiSe4", "space_group": "P2_1", "property": "electric field gradients and quadrupole couplings", "method": {"name": "r²SCAN+rVV10", "program": "dft", "known_error": "In our tests on 74 crystals, 83 quadrupole couplings of various elements lay typically 10% from the measured ones, and within 25% four times in five, though small ones can be far off."}, "notes": ["The gradients are for atoms at rest. Vzz is the tensor's principal value of largest size. A coupling is the size of eQVzz/h, for the isotope's tabulated quadrupole moment Q (Stone, IAEA, INDC(NDS)-0833, 2021). A site's number counts its element's sites in the structure's order.", "The remaining notes are on the crystal's structure and ground state.", "The gap in r²SCAN+rVV10 is typically 20 to 30% too narrow, by our tests."], "structure": {"cell": {"a": 6.783, "b": 7.007, "c": 9.289, "beta": 108.8}, "sites": [["Rb", "2a", 0.2304, 0, 0.4334], ["La", "2a", 0.2683, 0.0149, 0.9493], ["Si", "2a", 0.2937, 0.4872, 0.1841], ["Se", "2a", 0.1005, 0.4889, 0.34], ["Se", "2a", 0.0989, 0.4524, 0.9349], ["Se", "2a", 0.4708, 0.745, 0.7694], ["Se", "2a", 0.4945, 0.7539, 0.2188]], "relaxed_in": "r²SCAN+rVV10", "starting_structure": "a guess, made by putting other elements into another crystal's structure, and relaxing or resizing it with learned potentials"}, "values": {"sites": {"Rb": {"Vzz_1e21_V_per_m2": 2.47, "asymmetry": 0.5, "isotope": "87Rb", "quadrupole_coupling_size_MHz": 7.96, "highest_NQR_line_MHz": 4.14}, "La": {"Vzz_1e21_V_per_m2": -6.87, "asymmetry": 0.63, "Vzz_axis": "at 40° to its shortest bond (to Se)", "isotope": "139La", "quadrupole_coupling_size_MHz": 34.2, "highest_NQR_line_MHz": 7.03}, "Si": {"Vzz_1e21_V_per_m2": -0.92, "asymmetry": 0.48}, "Se1": {"Vzz_1e21_V_per_m2": 26.7, "asymmetry": 0.18}, "Se2": {"Vzz_1e21_V_per_m2": 22.3, "asymmetry": 0.15}, "Se3": {"Vzz_1e21_V_per_m2": 22.6, "asymmetry": 0.12}, "Se4": {"Vzz_1e21_V_per_m2": 22.8, "asymmetry": 0.06}}}, "ground_state": {"method": "r²SCAN+rVV10", "program": "dft", "energy_above_hull_meV_per_atom": 0, "magnetic_order": "none"}, "run_times": {"this_property": ["r²SCAN+rVV10 single point with electric field gradients (14 atoms, 96 k-points): 53 s on 16 vCPUs (Intel Xeon)."]}}